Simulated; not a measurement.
{"formula": "Sr2YWO6", "space_group": "C2/m", "property": "a calculation that gave no result", "of": {"calculation": "magnetocrystalline anisotropy", "settings": {"functional": "r2SCAN", "self-consistent": false}}, "method": {"name": "magnetocrystalline anisotropy, for the crystal as relaxed in r²SCAN+U (U = 3 eV on W)", "program": "dft"}, "notes": ["The remaining notes are on the crystal's structure and ground state.", "The gap in r²SCAN+U may be too narrow, but a U on Mo or W can also open a gap in a crystal that is really a metal.", "The magnetic orders were compared without spin–orbit coupling, which is strong on W, and can change which is lowest.", "r²SCAN+U can choose the wrong magnetic order, or give one to a crystal that really has none.", "A U can give moments to a compound with one d electron that really has none, as it does the metal SrVO₃, and VO₂, whose ions really pair."], "caution": "The crystal's structure or ground state is in some doubt; see the notes after the results.", "structure": {"cell": {"a": 9.971, "b": 5.873, "c": 5.891, "beta": 125.62}, "sites": [["Sr", "4i", 0.2477, 0, 0.7315], ["Y", "2a", 0, 0, 0], ["W", "2d", 0, 0.5, 0.5], ["O", "4i", 0.2721, 0, 0.1854], ["O", "8j", 0.0491, 0.2604, 0.3126]], "relaxed_in": "r²SCAN+U (U = 3 eV on W)", "starting_structure": "a calculated one from the Alexandria database"}, "ground_state": {"method": "r²SCAN+U", "program": "dft", "energy_above_hull_meV_per_atom": 17, "magnetic_order": "antiferromagnetic"}, "notes_on_the_results": {"notes": ["The anisotropy is not settled, since second variation couldn't be solved, and self-consistent runs alone aren't made for an order of so low a symmetry. The finest k-mesh has 60 points, with a smearing of 0.05 eV.", "The remaining notes are on the crystal's structure and ground state.", "The lowest calculated mixture of competing phases rests on the fitted energy of W, with which that metal's compounds are usually off by 0.1 eV for each of its atoms, and seldom by over 0.3. Alloys and other metal-rich compounds of W are left out in r²SCAN+U, and one of them might lower the mixture."]}, "run_times": {"this_calculation": ["r²SCAN single point with force-theorem magnetic anisotropy, stopped by an error (20 atoms, 32 k-points, spin-polarised): 44 s on 16 vCPUs (AMD EPYC).", "r²SCAN single point, 2 runs (20 atoms, spin-polarised): 28 s (32 k-points) and 35 s (60 k-points) on 16 vCPUs (AMD EPYC).", "pymatgen, Ewald sums of magnetic dipoles: 1 s on 4 vCPUs (Intel Xeon).", "Together these used 29 vCPU-minutes."]}}